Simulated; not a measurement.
{"formula": "Ta3Mo2Au", "space_group": "P4/mmm", "property": "electric field gradients and quadrupole couplings", "method": {"name": "r²SCAN", "program": "dft", "known_error": "These runs use's own PAW data, which differ from the ground state's."}, "notes": ["The gradients are for atoms at rest. Vzz is the tensor's principal value of largest size. A coupling is the size of eQVzz/h, for the isotope's tabulated quadrupole moment Q (Stone, IAEA, INDC(NDS)-0833, 2021). A site's number counts its element's sites in the structure's order.", "Spin–orbit coupling is left out, which can move the gradients at and beside Ta and Au. In our tests it moved some heavy elements' by next to nothing, and Bi's in Bi₂Se₃ by over half."], "caution": "Some of these results are doubtful; see the notes after them.", "values": {"sites": {"Ta1": {"Vzz_1e21_V_per_m2": -6.27, "asymmetry": 0.0, "isotope": "181Ta", "quadrupole_coupling_size_MHz": 481, "highest_NQR_line_MHz": 103}, "Ta2": {"Vzz_1e21_V_per_m2": 10.3, "asymmetry": 0.0, "isotope": "181Ta", "quadrupole_coupling_size_MHz": 790, "highest_NQR_line_MHz": 169}, "Mo": {"Vzz_1e21_V_per_m2": 3.12, "asymmetry": 0.0, "isotope": "95Mo", "quadrupole_coupling_size_MHz": 1.66, "highest_NQR_line_MHz": 0.498}, "Au": {"Vzz_1e21_V_per_m2": -15.6, "asymmetry": 0.0, "Vzz_axis": "along c (towards a neighbouring Mo)", "isotope": "197Au", "quadrupole_coupling_size_MHz": 206, "highest_NQR_line_MHz": 103}}}, "structure": {"cell": {"a": 3.276, "c": 9.531}, "sites": [["Ta", "1a", 0, 0, 0], ["Ta", "2g", 0, 0, 0.3214], ["Mo", "2h", 0.5, 0.5, 0.1696], ["Au", "1d", 0.5, 0.5, 0.5]], "relaxed_in": "r²SCAN", "starting_structure": "a calculated one from the Alexandria database"}, "ground_state": {"method": "r²SCAN", "program": "dft", "energy_above_hull_meV_per_atom": 61, "magnetic_order": "none"}, "notes_on_the_results": {"notes": ["By Löwdin's projections in the DFT code, Au's d orbitals hold 9.47 electrons, and dxy + dx²−y² − (dxz + dyz)/2 − dz² is +0.04, with z along the axis of Vzz. These counts move charge from anions to cations, so they compare only between sites with like neighbours, and to about 0.03 electron. A positive imbalance makes Vzz more positive, but uneven p orbitals, which aren't counted, often outweigh it.", "The gradient at Au is less sure than the known error says. Those of linear gold(I) were 11 to 38% too small, and those of square-planar gold(III) up to 1.9 mm/s off, most of all where the measured one is near zero.", "At Ta1, Ta2 and Mo, a coarser mesh of k-points may change the gradient by up to a quarter, or by 0.04 × 10²¹ V/m² where it is small."]}, "run_times": {"this_property": ["r²SCAN single point with electric field gradients (6 atoms, 3,888 k-points): 3.2 min on 4 vCPUs (Intel Xeon).", "r²SCAN single point with electric field gradients on a coarser k-mesh as a check (6 atoms, 1,800 k-points): 48 s on 4 vCPUs (Intel Xeon).", "r²SCAN single point (6 atoms, 864 k-points): 7 s on 4 vCPUs (AMD EPYC).", "Together these used 17 vCPU-minutes."]}}